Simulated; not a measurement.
{"formula": "TiCrC2", "space_group": "P6_3/mmc", "property": "magnetic moments under pressure", "method": {"name": "r²SCAN, from cells of slightly less and more volume with the shape and atoms relaxed, at 0 K", "program": "dft", "known_error": "In our tests of r²SCAN on three strongly magnetic metals, the net moment's fall with pressure was within 12% of the measured one in two of them, but three times too small in YFe₂, and in 29 crystals whose d ln m/d ln V was 1 or more, another meta-GGA found no magnetic order in half, and typically differed by a factor of two in the rest."}, "notes": ["The remaining notes are on the crystal's structure and ground state.", "r²SCAN puts the magnetic metals Cr, Fe and Co too low in energy beside many of their compounds, so one that has been made can seem unstable, most of all where that element is among its competing phases."], "caution": "The crystal's structure or ground state is in some doubt; see the notes after the results.", "values": {"log_moment_slope_with_log_volume": 16.4, "hydrostatic_bulk_modulus_GPa": 255}, "structure": {"cell": {"a": 2.941, "c": 9.715}, "sites": [["Ti", "2a", 0, 0, 0], ["Cr", "2c", "1/3", "2/3", 0.25], ["C", "4f", "1/3", "2/3", 0.6326]], "relaxed_in": "r²SCAN", "starting_structure": "a calculated one from the Alexandria database"}, "ground_state": {"method": "r²SCAN", "program": "dft", "energy_above_hull_meV_per_atom": 60, "magnetic_order": "antiferromagnetic"}, "notes_on_the_results": {"notes": ["With 2% less and more volume (steps of 0.02 in ln V), and the shape and atoms relaxed, in the same magnetic order, the pressure changes by +5.30 and −4.88 GPa, which is a bulk modulus of 255 GPa. Each 1% of volume changes a by 0.38% and c by 0.23%.", "The integral of the spin density's size, which is 0.21 μB per atom, changes by −37.90% when squeezed and by +27.74% when stretched, so d ln m/d ln V is 16.41.", "The remaining notes are on the crystal's structure and ground state.", "DFT often gives a metal weak moments that the real one lacks, so this one's may not be real."]}, "run_times": {"this_property": ["r²SCAN relaxation in a fixed cell, 7 runs (32 atoms, 320 k-points, spin-polarised): from 73 s (1 step) to 2.6 min (3 steps) on 16 vCPUs (AMD EPYC), summing to 12 min."]}}